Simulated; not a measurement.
{"formula": "MnTa4S8", "space_group": "P6_3/mmc", "property": "surface energy and work function", "of": {"face": "(1 0 -1 0)", "termination": "Ta, with 2 S at 0.92 Å beneath it as cut"}, "method": {"name": "r²SCAN on a slab", "program": "dft", "known_error": "In our r²SCAN tests on four faces of Fe and Ni, work functions were 0.25 to 1.0 eV too low, and Fe's mean surface energy matched measurement; other magnets' are untested."}, "notes": ["Those differ slightly, which adds to the error of any difference between the runs, and can by itself fail a check.", "The slab was started in the crystal's magnetic order, and no other was tried at the face.", "The surface stress is rough: in our test on one face of a metal, it went from 0.8 to 1.9 N/m with the mesh and the thickness.", "The moments are sizes, for each element's outermost atoms, however deep those lie. Each is within a sphere whose radius is about 0.4 of its atom's shortest bond, so a change in that bond at the face changes the value by that alone.", "The cut leaves half of one plane on each side, and a face that ends in a whole plane can have very different values.", "The slab is bare and stoichiometric. A learned potential (PET-OMat) chose its cut and starting positions, from which r²SCAN relaxed it. A reconstruction may have been missed, and no other thickness was tried.", "The values leave out spin–orbit coupling.", "The remaining notes are on the crystal's structure and ground state.", "Without a U, r²SCAN can turn an insulating sulfide or selenide with moments into a metal, as r²SCAN did GaV₄S₈ in our tests, though most such metals had no gap in HSE06 either.", "r²SCAN can give a metal moments that are too large, or that the real one lacks, and can choose the wrong order."], "structure": {"cell": {"a": 6.678, "c": 12.568}, "sites": [["Mn", "2a", 0, 0, 0], ["Ta", "2b", 0, 0, 0.25], ["Ta", "6h", 0.4933, 0.9866, 0.25], ["S", "4f", "1/3", "2/3", 0.1228], ["S", "12k", 0.1685, 0.337, 0.6272]], "relaxed_in": "r²SCAN", "starting_structure": "a calculated one from the Materials Project", "slab": {"atoms": 52, "thickness_A": 11.6, "surface_cell": {"a": 6.68, "b": 12.57, "gamma": 90.0}}}, "values": {"surface_energy_J_per_m2": 1.23, "work_function_eV": 4.27, "tensile_surface_stress_averaged_over_directions_N_per_m": 0.9, "outer_atoms_move_out_from_slab_middle_A": {"Ta": -0.31}, "moment_within_spheres_of_topmost_atoms_μB": {"Mn": 4.03}, "their_moment_within_spheres_in_the_crystal_μB": {"Mn": 4.12}}, "ground_state": {"method": "r²SCAN", "program": "dft", "energy_above_hull_meV_per_atom": 0, "magnetic_order": "ferromagnetic"}, "notes_on_the_results": {"notes": ["The cut breaks 9.5 Ta–S (2.49 Å) and 9.5 Ta–Ta (3.34 to 3.47 Å) bonds per nm², for the two new faces together."]}, "run_times": {"this_property": ["The learned potential PET-OMat, first guess at the structure, which DFT may not use (26 atoms): 11 s on 4 vCPUs (AMD EPYC).", "The learned potential PET-OMat, screening and relaxations of candidate slabs, 4 runs: from 54 s (at most 96 atoms, 1 face) to 6.4 min (at most 158 atoms, 9 faces) on 16 vCPUs, summing to 11 min.", "r²SCAN relaxation in a fixed cell (26 atoms, 36 k-points, spin-polarised, cell with vacuum, 4 steps): 34 s on 16 vCPUs (AMD EPYC 9R45).", "r²SCAN relaxation in a fixed cell (52 atoms, 24 k-points, spin-polarised, cell with vacuum, 5 steps): 8 s on one H100 GPU.", "r²SCAN single point (26 atoms, 81 k-points, spin-polarised, cell with vacuum): 14 min on 4 vCPUs (Intel Xeon 6975P-C).", "r²SCAN single point, 3 runs (spin-polarised): from 50 s (26 atoms, 486 k-points) to 3.2 min (52 atoms, 270 k-points) on 16 vCPUs (AMD EPYC), summing to 7.2 min.", "r²SCAN relaxation in a fixed cell, 2 runs (52 atoms, 18 k-points, spin-polarised, cell with vacuum): 2.2 min (8 steps) and 9.0 min (10 steps) on 16 vCPUs (AMD EPYC).", "r²SCAN single point, 4 runs (spin-polarised): from 1.9 min (26 atoms, 540 k-points) to 4.2 min (52 atoms, 36 k-points, cell with vacuum) on 16 vCPUs (AMD EPYC), summing to 11 min.", "Together these used 12 vCPU-hours and 8 s of an H100.", "These runs were for 4 cuts of its faces together."]}}